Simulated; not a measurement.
{"formula": "La3Ni2Ga3", "space_group": "C2/m", "property": "orbital make-up of the electronic states", "method": {"name": "r²SCAN, with Löwdin's projections of the states", "program": "our DFT code", "known_error": "In our tests on 61 crystals, our DFT code and VASP agreed within 0.05 eV on a centre and 1 point on a share nine times in ten, but another choice of orbitals often changes a share by 10 to 60% of itself, and typically moves a centre by 0.1 eV, or by 0.3 for an early metal's d and 0.7 for a metal's p."}, "notes": ["Our DFT code projects the states on free atoms' orbitals, made orthogonal by Löwdin's method, and our own script averages over energy, so counts and shares are approximate.", "A shell's centre is the mean energy of the middle 80% of its filled states, over all its element's atoms, and its marks are the means around their 10% and 90% points. Its count includes its share of the bonds, so a formally empty shell has one too.", "Energies are from the Fermi level, and states are counted down to −12 eV, or −17 for La 5d, Ga 4s and Ga 4p. A shell may have gaps between its marks, so its centre is a mean and needn't be a level. Weight in a distant band can pull a mark far out, and the centre too.", "Densities of states are of both spins, and are converged to about 5%, except beside narrow peaks and in dips. Those at the Fermi level are averaged over about 0.1 eV, so beside a steep edge they take in its tail.", "The rest of the states lies in shells that aren't named, such as most elements' outer s, or in no orbital, as between the atoms. Most metals' empty p shells aren't projected on, so their neighbours' counts and shares take in part of that weight.", "The d shell of La is wide enough to take in part of the neighbours' states, so its weight in the filled states and at the Fermi level can be too high.", "The f shell of La is empty in the free atom, so its count is mixed in from other states, and its weight in the filled states and at the Fermi level depends much on the projection."], "values": {"filled_shells": {"La 5d": {"electrons_per_atom": 2.2, "centre_eV": -2.22, "lower_mark_eV": -6.1, "upper_mark_eV": -0.3}, "La 4f": {"electrons_per_atom": 0.2, "centre_eV": -1.44, "lower_mark_eV": -3.7, "upper_mark_eV": -0.2}, "Ni 3d": {"electrons_per_atom": 8.8, "centre_eV": -2.18, "lower_mark_eV": -3.1, "upper_mark_eV": -1.2}, "Ga 4s": {"electrons_per_atom": 1.2, "centre_eV": -6.3, "lower_mark_eV": -7.5, "upper_mark_eV": -3.5}, "Ga 4p": {"electrons_per_atom": 2.1, "centre_eV": -1.93, "lower_mark_eV": -4.3, "upper_mark_eV": -0.4}}, "states_at_the_fermi_level_per_eV_per_atom": 0.69, "mean_states_per_eV_per_atom_in_ranges_from_the_fermi_level": {"−1.5 to 0 eV": 0.77, "−0.3 to 0 eV": 0.7, "0 to 0.3 eV": 0.72, "0 to 1.5 eV": 0.77}, "shares_at_the_fermi_level_percent": {"La 5d": 46, "Ga 4p": 23, "Ni 3d": 16, "La 4f": 5, "Ga 4s": 2, "the rest": 9}, "states_at_the_fermi_level_per_eV_per_atom_of_its_element": {"La 5d": 0.84, "La 4f": 0.093, "Ni 3d": 0.43, "Ga 4s": 0.041, "Ga 4p": 0.41}}, "structure": {"cell": {"a": 16.641, "b": 4.234, "c": 5.14, "beta": 100.08}, "sites": [["La", "2a", 0, 0, 0], ["La", "4i", 0.156, 0, 0.5726], ["Ni", "4i", 0.2196, 0, 0.0884], ["Ga", "2d", 0, 0.5, 0.5], ["Ga", "4i", 0.3513, 0, 0.9301]], "relaxed_in": "r²SCAN", "starting_structure": "a calculated one from the Alexandria database"}, "ground_state": {"method": "r²SCAN", "program": "our DFT code", "energy_above_hull_meV_per_atom": 45, "magnetic_order": "none"}, "notes_on_the_results": {"notes": ["Within 1.5 eV of the Fermi level the density of states, per eV and atom and averaged over about 0.1 eV, is highest (1.42) at the lower end of that range. Within 1.5 eV of the Fermi level it is lowest (0.54) at −0.70 eV."]}, "run_times": {"this_property": ["Our DFT code, r²SCAN single point with density of states (8 atoms, 567 k-points, 3,328-point k-mesh for the density of states): 64 s on 16 vCPUs (AMD EPYC)."]}}